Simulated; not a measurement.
{"title": "A matched pair for the selective deposition of HfO₂: HfCp(NMe₂)₃, with no inhibitor, on Cu(111) and on hydroxylated cristobalite", "precursor": "HfCp(NMe₂)₃ [(cyclopentadienyl)tris(dimethylamido)hafnium]", "series": ["Selective deposition: each precursor, with no inhibitor, on two surfaces. The first is bare Cu(111), and the second is α-cristobalite SiO₂(101) with 4.9 single silanols per nm²", "Selective deposition: HfCp(NMe₂)₃ [(cyclopentadienyl)tris(dimethylamido)hafnium], with no inhibitor, on two surfaces. The first is bare Cu(111), and the second is each member in turn"], "method": "Plane-wave PAW DFT, on periodic slabs. Learned potentials quenched any glass and proposed the poses and paths, and r²SCAN+rVV10 refined the lowest, so it gives the structures, bond lengths and charges. The other functionals' energies are single points on those structures, with hybrids only where the slab has a gap. A lower pose or path may exist, and only a few sorts of first reaction were searched.", "known_errors": "Such calculations failed our test of whether they predict a measured selectivity. A kinetic rule, which we fixed beforehand, turned their energies into a call of growth on one surface, on the other, or with no selectivity. It was right for 22 of 50 published cases (44%), where always saying “no selectivity” is right for 25. Of the 25 selective cases it got 6 and had 3 backwards, and it called 9 of the other 25 selective. Where all the functionals agreed it was right for 19 of 38. On 24 further cases it got 11, as does that same guess. This tests the slabs, the energies and that rule together, and says nothing of any one energy's accuracy. The simpler comparisons of rates that are given here weren't tested themselves, and neither they nor the methods' agreement should be read as a forecast of whether or where a film grows. Each surface is one small, ideal patch, which is taken to stay as it is. A rate is that of the most reactive site that was found, however scarce, so a face with few such sites can seem as reactive as one with many. Steps, grain boundaries, dirt, later reactions, the precursor's decomposition in the gas and the growth of nuclei are left out, so a ratio of first steps' rates isn't a film's selectivity. This method's transition states missed our check against measurements: r²SCAN+rVV10 put 18 of 19, mostly of small molecules on silicon and metals, lower against the gas than experiments do, and was off by 0.38 eV on average (76% of their mean size, or 3.7 decades in a rate at 250 °C), and rev-vdW-DF2 by 0.30 eV (59%). A second check judged r²SCAN+rVV10's mean errors by pass marks that we fixed beforehand. Its measurements are mostly of small molecules, and its desorptions mostly of weakly bound ones, near 200 K. The 55 free-energy barriers to desorption from metals were 22% off, mostly too high, which passes, but is no better than guessing one value for all (rev-vdW-DF2 was 30% off, mostly too low, and misses). Without Au and Ag r²SCAN+rVV10's error is 32%, which would miss. The 31 on bare oxides and graphite were 18% off, which passes (rev-vdW-DF2 was 29% off, and misses). The 20 prefactors of desorption were 1.5 decades off, mostly too high, which only just passes, but is no better than guessing one value for all. The 16 free-energy barriers to a first reaction on metals were 26% off, mostly too low, which misses (rev-vdW-DF2 was 26% off, mostly too low, and misses). The 14 free-energy barriers to a layer's decomposition on metals were 51% off, mostly too high, which misses, and is no better than guessing one value for all (rev-vdW-DF2 was 50% off, and misses). The worst was four times too high, in a perfect layer that left its fragments no free site, and 3 more layers gave no value. The 10 chances that a precursor reacts at a collision were 4.2 decades off, too high in 8, which misses, and is no better than guessing one value for all (rev-vdW-DF2 was 4.0 decades off, too high in 8, and misses). About half of those references are our estimates from the dose that saturates a face, whereas the calculation is for its best site. The 12 chances that H₂ or CH₄ reacts at a collision with a metal were 1.6 decades off, too high in 12, which passes (rev-vdW-DF2 was 1.0 decades off, too high in 10, and passes). The 43 full layers' densities were 27% off, which misses. On metals the outcome was right for 42 of 43 molecules that react on heating, and 18 of 27 that leave whole, which misses. Another 5 of its slowest cases hadn't ended. No rate was checked for a precursor of Mo, Ru or Hf, on a native oxide, or for any precursor on a layer.", "definitions": "Energies are electronic ones, in eV, with no zero-point term. A binding energy, a top and a reaction energy count from the surface and the molecule apart, and are negative where they lie lower. A reaction's top is its highest saddle, or what stands in for one, and its products may lie higher still. Its barrier is that top above the whole molecule's bound state, as it's given. No barrier was searched between that state and the gas or a path's start, so the desorption barrier is taken as the binding's size. A reaction's values are those of the site where its path was followed, and its product may lie lower at another. A table of the fastest reaction's rates takes each method's own fastest at each temperature. A star marks what is bound to the surface, and ·H a molecule or ligand that has taken up a hydrogen.", "rates": {"about": "Rates are by transition-state theory, from each named method's energies on r²SCAN+rVV10's structures, with a value for each temperature. The spread is the range of the methods' logarithms. rev-vdW-DF2 and optB88-vdW are close kin, so their agreement shows little. Gases are ideal, with their translation, rigid rotation, symmetry number and spin. Calculated vibrations are r²SCAN+rVV10's harmonic ones, of the whole molecule and of the surface's light atoms that it engages. A small imaginary one counts as real, and any under 50 cm⁻¹ is raised to that. Estimated vibrations come from a rule of ours, which turns a gas's rigid motions into soft vibrations and is fitted to calculated ones, so their prefactors are only typical ones. On 919 calculated states, most of them outside that fit, it misses the free energy's thermal part by 12% on average (about 13-fold in a rate at 280 °C), and by far more with bulky ligands, so it's shifted to match a like calculated state where there is one. Every site is taken to cover 0.2 nm², to match the calculated one, to ignore its neighbours and to trap each molecule that strikes it while it's empty. Desorption follows from that by detailed balance. “At once” marks a constant over kT/h, about 10¹³ s⁻¹, where this theory fails and no spread is given. A reaction's rate is how fast an unreacted site is converted for good, if that were its only reaction. A product can fall back until its by-product leaves, or until a further step uses it up, which is assumed to take a second. Only the time that a site spends unreacted is counted, so a rate can exceed that step's. An H atom that splits off an arriving molecule on a metal is assumed not to return. The rate includes the wait for a molecule, so it can't exceed the collisions, and methods that all reach that limit may still differ on the barrier. Tunnelling, other conformers and a weakly bound molecule's free gliding are left out, so the spread isn't the whole error. These are single steps on an ideal face, and not rates of growth.", "celsius": [150, 250, 350], "pressures_Pa": {"precursor": 10}}, "surfaces": {"Cu(111)": {"is": "bare Cu(111)", "work_function_eV": {"r²SCAN+rVV10": 4.93}}, "hydroxylated cristobalite": {"is": "α-cristobalite SiO₂(101) with 4.9 single silanols per nm²", "slab's_band_edges_from_the_vacuum_eV": {"r²SCAN+rVV10": {"highest_filled": -8.31, "lowest_empty": -1.59}, "HSE06-D3(BJ)": {"highest_filled": -9.17, "lowest_empty": -1.4}}}}, "precursor_on_the_clean_surfaces": {"Cu(111)": {"cell": "0.88 nm², 64 atoms before the gas, 4×4 k-points and 510 eV", "doubts": ["Some of these results are doubtful; see the notes after them."], "whole_molecule": {"held_by": "3 bonds between its N and the face's Cu and 3 bonds between its Hf and the face's Cu", "shortest_distances_Å": {"its N to the face's Cu": 2.24, "its Hf to the face's Cu": 3.09}, "its_most_stretched_bond": "Hf–N, by 4%", "bader_charge_of_the_bound_molecule_e": 0.0, "binding_energy_eV": {"r²SCAN+rVV10": -1.37, "rev-vdW-DF2": -0.8, "optB88-vdW": -1.01, "spread": "0.57 eV (42%)"}, "vibrations": "calculated", "desorption": {"log10_prefactor_per_second_at_250_C": 21.4, "log10_rate_constant_per_second": {"r²SCAN+rVV10": [5.9, 8.9, 10.8], "rev-vdW-DF2": [12.6, "at once", "at once"], "optB88-vdW": [10.1, 12.3, "at once"], "spread": [6.7, null, null]}}}, "fastest_reaction_by_r²SCAN+rVV10_at_250_C": {"equation": "HfCp(NMe₂)₃ → C₁₁H₂₂HfN₃* + H*, by C–H scission", "doubts": ["Some of these results are doubtful; see the notes after them."], "sort": "scission of one of its C–H bonds", "lengths_at_its_top_Å": {"C–H, parting": 1.83}, "bader_charge_of_the_gas's_atoms_at_its_end_e": 0.03, "barrier_eV": {"r²SCAN+rVV10": 0.72, "rev-vdW-DF2": 0.46, "optB88-vdW": 0.47, "spread": "0.26 eV (36%)"}, "top_eV": {"r²SCAN+rVV10": -0.64, "rev-vdW-DF2": -0.34, "optB88-vdW": -0.53, "spread": "0.30 eV (47%)"}, "reaction_energy_eV": {"r²SCAN+rVV10": -0.87, "rev-vdW-DF2": -0.5, "optB88-vdW": -0.7, "spread": "0.37 eV (43%)"}, "vibrations": "calculated", "log10_prefactor_per_second_at_250_C": 15.0, "notes_on_the_results": {"doubts": ["By r²SCAN+rVV10 at 250 °C its H could return within a second, so its rate holds only if that H is carried off."]}}, "log10_rate_of_the_fastest_reaction_per_site_per_second": {"r²SCAN+rVV10": [4.1, 3.9, 3.3], "rev-vdW-DF2": [2.5, 1.6, 0.9], "optB88-vdW": [4.0, 3.3, 2.5], "spread": [1.6, 2.3, 2.4]}, "other_reactions": [{"equation": "HfCp(NMe₂)₃ → Hf(C₅H₅)(NMe₂)₂* + NMe₂*", "doubts": ["Some of these results are doubtful; see the notes after them."], "r²SCAN+rVV10": {"top_eV": -0.77, "reaction_energy_eV": -1.3}, "notes_on_the_results": {"doubts": ["At 250 °C its product mostly falls back.", "On its path the molecule comes near its periodic image, so the values include that contact."]}}, {"equation": "HfCp(NMe₂)₃ → Hf(NMe₂)₃* + C₅H₅*", "doubts": ["Some of these results are doubtful; see the notes after them."], "r²SCAN+rVV10": {"top_eV": -0.23, "reaction_energy_eV": -1.75}, "notes_on_the_results": {"doubts": ["Another proposed path, which might be lower, came to nothing in DFT.", "On its path the molecule comes near its periodic image, so the values include that contact.", "Its reaction energy is that of a lower form of the product, to which no way was calculated."]}}], "notes_on_the_results": {"doubts": ["The bound molecule comes within 2.3 Å of its periodic image, so its energy includes that contact."]}}, "hydroxylated cristobalite": {"cell": "1.63 nm², 112 atoms before the gas, 1×1 k-points and 540 eV", "whole_molecule": {"held_by": "1 hydrogen bond between its N and the face's H", "shortest_distances_Å": {"its N to the face's H": 1.59}, "its_most_stretched_bond": "Hf–N, by 4%", "bader_charge_of_the_bound_molecule_e": 0.14, "binding_energy_eV": {"r²SCAN+rVV10": -1.15, "rev-vdW-DF2": -1.0, "optB88-vdW": -1.29, "HSE06-D3(BJ)": -1.18, "ωB97M-V": -1.13, "spread": "0.29 eV (25%)"}, "vibrations": "calculated", "desorption": {"log10_prefactor_per_second_at_250_C": 19.7, "log10_rate_constant_per_second": {"r²SCAN+rVV10": [7.2, 9.6, 11.2], "rev-vdW-DF2": [8.9, 11.0, 12.4], "optB88-vdW": [5.4, 8.2, 10.0], "HSE06-D3(BJ)": [6.8, 9.3, 10.9], "ωB97M-V": [7.4, 9.8, 11.4], "spread": [3.5, 2.8, 2.4]}}}, "fastest_reaction_by_r²SCAN+rVV10_at_250_C": {"equation": "O–H* + HfCp(NMe₂)₃ → O–Hf(C₅H₅)(NMe₂)₂* + HNMe₂", "doubts": ["Some of these results are doubtful; see the notes after them."], "sort": "exchange of its NMe₂ with the face's O–H", "lengths_at_its_top_Å": {"O–H, parting": 1.2, "H–N, forming": 1.3, "Hf–O, forming": 3.53}, "barrier_eV": {"r²SCAN+rVV10": 0.11, "rev-vdW-DF2": 0.08, "optB88-vdW": 0.1, "HSE06-D3(BJ)": 0.11, "ωB97M-V": 0.15, "spread": "0.07 eV (64%)"}, "top_eV": {"r²SCAN+rVV10": -1.04, "rev-vdW-DF2": -0.93, "optB88-vdW": -1.19, "HSE06-D3(BJ)": -1.07, "ωB97M-V": -0.98, "spread": "0.26 eV (25%)"}, "desorption_barrier_of_the_by_product_eV": {"r²SCAN+rVV10": 0.71, "rev-vdW-DF2": 0.59, "optB88-vdW": 0.73, "HSE06-D3(BJ)": 0.58, "ωB97M-V": 0.78, "spread": "0.20 eV (28%)"}, "vibrations": "calculated", "log10_prefactor_per_second_at_250_C": 12.8, "notes_on_the_results": {"doubts": ["Another proposed path, which might be lower, came to nothing in DFT."]}}, "log10_rate_of_the_fastest_reaction_per_site_per_second": {"r²SCAN+rVV10": [4.1, 4.1, 4.0], "rev-vdW-DF2": [4.1, 4.1, 3.8], "optB88-vdW": [4.1, 4.1, 4.0], "HSE06-D3(BJ)": [4.1, 4.1, 4.0], "ωB97M-V": [4.1, 4.1, 3.9], "spread": [0.0, 0.0, 0.2]}, "other_reactions": [{"equation": "O–H* + HfCp(NMe₂)₃ → O–Hf(NMe₂)₃* + CpH, with further changes of bonds", "r²SCAN+rVV10": {"top_eV": -0.22}, "notes_on_the_results": {"doubts": ["Bonds other than its own changed too, and the energies include that."]}}]}}, "comparison": {"about": "These are calculated steps on ideal slabs, and no forecast of whether or where a film grows, even where the methods agree. A rule that we built on such steps called 22 of 50 published cases of selective deposition rightly (44%), where always saying “no selectivity” gets 25. What follows comes from the same states as the rates above. The precursor's uptake is how often an empty site gains it for at least a second. Where the bound molecule stays that long, every collision is assumed to count, less any that a calculated saddle before that state turns back. Otherwise it's the collisions times the chance of its likeliest reaction that leaves its central atom there. It has a range where a product can fall back or carry that atom off, or where the whole molecule, if it ignored its neighbours, would fill most sites but leaves within a second, as the further step that uses that state up takes a second or no time. Where r²SCAN+rVV10 has a by-product leave within that second, its calculated exit is the further step, and gives no range.", "log10_of_the_precursor's_uptake_on_Cu(111)_over_that_on_hydroxylated cristobalite": {"r²SCAN+rVV10": [0.0, -0.1, -0.7], "rev-vdW-DF2": [-1.6, -2.5, -2.9], "optB88-vdW": [-0.1, -0.8, -1.6], "spread": [1.6, 2.4, 2.2]}, "at_250_C": "By r²SCAN+rVV10, on Cu(111) the precursor is taken up by reacting (HfCp(NMe₂)₃ → C₁₁H₂₂HfN₃* + H*, by C–H scission), at about 10^4 s⁻¹. On Cu(111) that holds only if the H that it loses doesn't return, which is unlikely unless it reacts further, as the step is uphill in free energy even with that H gone as H₂. On hydroxylated cristobalite the precursor is taken up by reacting (O–H* + HfCp(NMe₂)₃ → O–Hf(C₅H₅)(NMe₂)₂* + HNMe₂), at about 10^4 s⁻¹. Its calculated uptake is within tenfold on the two by r²SCAN+rVV10 and optB88-vdW, but at least tenfold faster on hydroxylated cristobalite by rev-vdW-DF2. It's over 1 s⁻¹ on both by all 3 methods."}, "run_times": {"about": "Measured hours of all the calculations that this pair draws on, most of which other records share. A card is a GPU.", "programs": ["dft", "dft", "PET-MAD-S 1.6.0", "dft-python", "simple-dftd3 1.7"], "r²SCAN+rVV10": {"core_hours": 1114.49}, "rev-vdW-DF2": {"core_hours": 48.5}, "optB88-vdW": {"core_hours": 44.46}, "HSE06-D3(BJ)": {"core_hours": 20.67}, "ωB97M-V": {"core_hours": 73.44, "card_hours": 0.01}, "searches, and other runs": {"core_hours": 272.14, "card_hours": 0.09}}}